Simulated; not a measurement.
{"material": "amorphous SiO₂/largely crystalline HfO₂ with an oxide layer of 75% Zr and 25% P", "family": "dipole layers between amorphous silica and largely crystalline hafnia", "design": {"dopant": "P", "codopant": "Zr", "share": 75}, "added_cations_1e14_per_cm2": {"P": 1.81, "Zr": 5.44}, "method": "Learned potentials made this structure. NEP89 quenched the two films, and PET-MAD relaxed them, and then, with every mass set to 25 u, melted the middle of the stack at 5000 K, held it at 3200 K for 4.5 ps, cooled it to 1400 K in 9 ps and then to 100 K, and relaxed it. r²SCAN at 500 eV (PAW, Γ point, dipole correction) then relaxed it for up to 12 steps, towards 0.12 eV/Å. Atoms tagged 0 stayed where the potentials put them, and those tagged 2 moved as one body. The undoped stacks' and crystalline oxides' values were calculated beforehand in the DFT code, with the same PAW files. A threshold shift is the vacuum step of a blank, which is the same stack with a layer of HfO₂, less this stack's. In trials with P alone, no chain of bonds joined the silica to the hafnia in 3 of 16 cells. The shift of such a cell is that of two separate faces with the oxide between them, and not of a bonded gate stack.", "check_against_measurements": "This method missed its check: for six elements, differences between mean shifts were 0.32 V off, where 0.25 was allowed and predicting no change gives 0.44. That supports a large change's direction, and not its size. The other quantities are unchecked. No measured shift was compared for P. No measured shift was compared for Zr.", "limits": "There is no silicon channel, gate metal or fixed charge, and the layer was put at the interface by hand. The potentials have no explicit long-range electrostatics. PET-MAD's energies favour large dipoles more than r²SCAN's do, so it probably exaggerates differences between layers. The slab's free faces can set its gap. The melt's height is fixed by an assumed volume for each oxide, which the added thickness mostly repeats.", "note": "This is one small glass. Its step scatters from glass to glass by 0.6 to 1.2 V, depending on the layer, so only the mean of many is a prediction. A state's shares are as the DFT code divides it among the atoms, and another division would give other shares.", "zero_of_the_shifts": "The blank only adds HfO₂ to HfO₂, which should shift nothing, yet its vacuum step lies 0.26 ± 0.05 V from that of the stack with no layer, for an unknown cause. So the zero of these shifts is unsure by about that much, and those from the blank were mostly more negative than the measured ones. This layer's mean shift is negative from the blank and positive from the stack with no layer, so the calculation doesn't show which way it moves a threshold.", "threshold_shift_of_all_cells_V": {"mean": -0.114, "standard_error": 0.075, "cells": 125, "mean_from_the_stack_with_no_layer": 0.138}, "r2SCAN": {"vacuum_step_hafnia_less_silica_eV": -2.403, "slab_gap_eV": 3.671, "highest_filled_state_shares": {"O": 0.95, "Si": 0.01, "Hf": 0.01, "Zr": 0.02, "P": 0.0}, "lowest_empty_state_shares": {"O": 0.39, "Si": 0.0, "Hf": 0.61, "Zr": 0.0, "P": 0.0}, "threshold_shift_V": 1.856, "largest_force_left_eV_per_angstrom": 0.059, "dopants": {"P": {"effective_coordination_number": 3.99, "oxygen_bond_angstrom": 1.542, "share_of_its_oxygens_on_Si": 0.12, "share_of_its_oxygens_on_Hf": 0.12}, "Zr": {"effective_coordination_number": 4.7, "oxygen_bond_angstrom": 2.047, "share_of_its_oxygens_on_Si": 0.23, "share_of_its_oxygens_on_Hf": 0.36}}, "Si_O_Si_bridges": 45, "oxygens_on_one_Si": 6, "O_O_bonds": 0}, "structure_from_the_learned_potentials": {"cell_angstrom": [10.5, 10.5, 30.0], "elements": "O O Si Si O O O O O Si O O O Si Si Si O O Si O Si O O Si O Si O Si O O O O O O O Si Si O Si O Si Si Si O O O Si Si O Si O O O O Si O O Si O O O O O O Si O O O O O Si O Hf O O O O Hf Hf Hf O O O O O Hf O Hf O Hf O O O O Hf Hf O O Hf O O O Hf Hf Hf O O O O Hf O O Hf O O Hf Hf O O O O O O O O Hf O Hf O O O O Hf O O O Hf Hf O Hf O O Hf O O O Zr O O O O O O O Zr P O Zr O O P O Zr O O O O Zr Zr", "tags": "0101110001010011111010110011101101100000001000010100000110111011010100112212122211112121211122221212111212221122211211221221111211121221222112121111111111111111111111111", "positions_angstrom": [[4.548, 9.423, 6.488], [9.836, 3.474, 9.552], [1.286, 8.733, 9.097], [0.387, 2.309, 10.043], [4.714, 1.138, 12.849], [3.512, 0.347, 10.657], [8.358, 1.677, 8.658], [8.595, 7.397, 7.951], [8.01, 4.345, 7.763], [4.529, 5.942, 10.506], [7.079, 8.586, 5.998], [10.176, 1.088, 10.862], [4.397, 6.359, 8.875], [4.321, 5.8, 7.378], [5.589, 8.131, 12.409], [3.643, 0.045, 12.284], [8.799, 6.452, 10.272], [8.459, 4.584, 11.889], [9.406, 5.872, 11.648], [0.946, 1.65, 8.64], [9.383, 7.605, 9.338], [2.76, 8.645, 8.409], [5.882, 1.182, 9.847], [4.961, 2.613, 12.321], [8.089, 6.135, 5.772], [7.242, 4.876, 6.419], [7.106, 8.697, 12.133], [4.293, 1.564, 9.912], [2.265, 0.092, 13.108], [6.336, 0.711, 5.516], [4.948, 7.345, 11.155], [3.094, 5.334, 11.053], [6.229, 2.314, 7.555], [5.797, 7.29, 13.777], [4.421, 3.763, 13.279], [0.662, 1.818, 7.029], [0.393, 9.435, 6.422], [3.767, 2.085, 8.49], [6.037, 2.273, 5.958], [2.039, 2.406, 6.453], [8.977, 3.139, 8.227], [6.831, 1.205, 8.556], [10.137, 9.97, 11.016], [0.237, 0.528, 6.123], [6.647, 10.227, 7.935], [4.456, 2.57, 5.817], [3.451, 2.866, 7.072], [8.485, 8.5, 13.011], [1.895, 8.942, 5.98], [1.783, 4.543, 11.716], [9.952, 2.892, 6.944], [6.951, 3.549, 5.446], [3.434, 4.455, 7.355], [9.718, 8.455, 5.829], [8.378, 7.651, 6.364], [4.209, 2.827, 10.902], [1.473, 3.131, 10.911], [3.227, 8.516, 6.835], [9.146, 9.079, 10.036], [2.791, 0.292, 17.036], [9.599, 9.608, 12.517], [3.613, 6.975, 6.508], [6.563, 2.794, 12.089], [5.861, 5.054, 11.001], [6.135, 9.835, 6.438], [0.459, 5.486, 11.566], [0.512, 7.299, 9.273], [9.124, 7.005, 12.784], [0.296, 9.447, 8.035], [5.799, 5.492, 6.812], [6.885, 4.367, 12.072], [1.137, 9.464, 10.541], [1.488, 0.185, 23.024], [5.322, 8.939, 22.545], [1.253, 7.27, 20.784], [0.119, 0.189, 24.497], [9.281, 3.935, 20.39], [9.324, 1.934, 24.124], [1.487, 7.185, 23.023], [9.324, 8.933, 24.127], [3.038, 8.645, 15.097], [9.307, 6.945, 20.078], [6.359, 0.23, 20.732], [0.362, 9.409, 15.642], [5.368, 7.188, 24.503], [7.549, 7.391, 19.143], [8.179, 0.184, 24.553], [5.221, 5.406, 20.406], [2.599, 1.935, 22.74], [0.112, 5.413, 20.464], [1.299, 5.361, 18.872], [6.28, 2.205, 18.819], [0.12, 7.188, 24.498], [8.179, 3.685, 24.551], [4.072, 8.934, 24.128], [6.736, 7.185, 23.029], [5.601, 3.411, 15.634], [0.072, 5.441, 22.54], [2.384, 0.236, 19.023], [7.847, 1.935, 22.741], [3.14, 3.576, 16.946], [8.663, 1.561, 19.61], [7.758, 3.547, 19.138], [1.487, 3.685, 23.024], [4.877, 9.001, 20.476], [8.179, 7.184, 24.554], [5.368, 0.187, 24.502], [7.848, 5.436, 22.74], [8.978, 3.427, 17.558], [5.03, 1.959, 20.468], [7.85, 8.934, 22.741], [5.368, 3.687, 24.503], [4.071, 5.434, 24.129], [8.667, 9.281, 19.323], [1.264, 3.688, 20.918], [4.072, 1.934, 24.13], [7.157, 0.258, 18.676], [6.834, 5.439, 18.99], [0.073, 8.939, 22.541], [5.321, 5.44, 22.546], [6.523, 7.206, 20.921], [0.119, 3.686, 24.496], [2.927, 3.686, 24.551], [3.322, 8.935, 19.115], [1.176, 2.045, 18.881], [10.406, 2.087, 20.406], [6.494, 3.663, 20.93], [6.737, 0.184, 23.03], [3.963, 3.702, 20.524], [0.5, 1.663, 15.463], [0.694, 9.099, 18.568], [2.927, 0.185, 24.552], [2.667, 7.01, 19.068], [0.072, 1.94, 22.538], [2.601, 8.935, 22.737], [0.865, 0.152, 20.747], [9.324, 5.435, 24.126], [6.736, 3.685, 23.029], [5.321, 1.94, 22.545], [2.656, 3.728, 18.863], [4.026, 7.108, 20.664], [2.926, 7.185, 24.55], [10.341, 8.822, 20.367], [2.599, 5.435, 22.739], [7.204, 5.329, 15.92], [8.122, 8.572, 14.603], [4.374, 1.704, 16.755], [8.165, 7.677, 17.166], [3.32, 1.832, 15.046], [2.554, 7.238, 17.092], [5.862, 0.435, 17.113], [3.393, 6.053, 15.1], [4.955, 7.565, 16.365], [3.763, 0.282, 20.683], [3.191, 3.983, 14.767], [3.463, 7.407, 15.856], [4.44, 9.209, 12.626], [9.685, 9.108, 17.066], [6.672, 4.793, 13.67], [6.156, 8.878, 18.905], [6.841, 4.103, 15.057], [3.738, 1.848, 18.792], [9.285, 2.097, 16.163], [7.99, 3.084, 14.93], [8.665, 0.359, 17.077], [3.916, 5.455, 18.803], [1.861, 4.218, 13.309], [6.752, 7.292, 15.486], [1.943, 0.13, 15.094]]}, "structure_after_r2SCAN": {"cell_angstrom": [10.5, 10.5, 30.0], "elements": "O O Si Si O O O O O Si O O O Si Si Si O O Si O Si O O Si O Si O Si O O O O O O O Si Si O Si O Si Si Si O O O Si Si O Si O O O O Si O O Si O O O O O O Si O O O O O Si O Hf O O O O Hf Hf Hf O O O O O Hf O Hf O Hf O O O O Hf Hf O O Hf O O O Hf Hf Hf O O O O Hf O O Hf O O Hf Hf O O O O O O O O Hf O Hf O O O O Hf O O O Hf Hf O Hf O O Hf O O O Zr O O O O O O O Zr P O Zr O O P O Zr O O O O Zr Zr", "tags": "0101110001010011111010110011101101100000001000010100000110111011010100112212122211112121211122221212111212221122211211221221111211121221222112121111111111111111111111111", "positions_angstrom": [[4.548, 9.423, 6.488], [9.838, 3.497, 9.544], [1.286, 8.733, 9.097], [0.418, 2.364, 10.031], [4.639, 1.344, 12.902], [3.488, 0.489, 10.684], [8.358, 1.677, 8.658], [8.595, 7.397, 7.951], [8.01, 4.345, 7.763], [4.523, 6.028, 10.498], [7.079, 8.586, 5.998], [10.232, 1.148, 10.875], [4.397, 6.359, 8.875], [4.321, 5.8, 7.378], [5.544, 8.282, 12.384], [3.609, 0.23, 12.305], [8.751, 6.558, 10.303], [8.465, 4.673, 11.92], [9.381, 5.981, 11.663], [0.946, 1.65, 8.64], [9.384, 7.65, 9.327], [2.76, 8.645, 8.409], [5.898, 1.226, 9.863], [4.921, 2.802, 12.336], [8.089, 6.135, 5.772], [7.242, 4.876, 6.419], [7.078, 8.784, 12.076], [4.322, 1.651, 9.92], [2.218, 0.361, 13.102], [6.336, 0.711, 5.516], [4.884, 7.434, 11.184], [3.078, 5.438, 11.026], [6.229, 2.314, 7.555], [5.736, 7.521, 13.806], [4.376, 4.017, 13.213], [0.662, 1.818, 7.029], [0.393, 9.435, 6.422], [3.767, 2.085, 8.49], [6.037, 2.273, 5.958], [2.039, 2.406, 6.453], [8.977, 3.139, 8.227], [6.831, 1.205, 8.556], [10.161, 10.028, 10.978], [0.237, 0.528, 6.123], [6.647, 10.227, 7.935], [4.456, 2.57, 5.817], [3.451, 2.866, 7.072], [8.456, 8.614, 12.962], [1.895, 8.942, 5.98], [1.754, 4.678, 11.662], [9.952, 2.892, 6.944], [6.951, 3.549, 5.446], [3.434, 4.455, 7.355], [9.718, 8.455, 5.829], [8.378, 7.651, 6.364], [4.258, 2.95, 10.866], [1.479, 3.238, 10.896], [3.227, 8.516, 6.835], [9.169, 9.144, 9.994], [2.72, 0.767, 17.031], [9.593, 9.676, 12.463], [3.613, 6.975, 6.508], [6.536, 2.948, 12.178], [5.882, 5.174, 10.966], [6.135, 9.835, 6.438], [0.431, 5.616, 11.518], [0.512, 7.299, 9.273], [9.088, 7.103, 12.812], [0.296, 9.447, 8.035], [5.799, 5.492, 6.812], [6.881, 4.511, 12.068], [1.155, 9.484, 10.534], [1.316, 0.762, 22.972], [5.151, 9.516, 22.492], [1.107, 7.823, 20.747], [-0.052, 0.766, 24.444], [9.139, 4.502, 20.304], [9.153, 2.511, 24.072], [1.315, 7.762, 22.97], [9.153, 9.51, 24.074], [2.992, 9.113, 15.072], [9.169, 7.495, 20.04], [6.216, 0.797, 20.697], [0.28, 9.862, 15.601], [5.196, 7.765, 24.45], [7.412, 7.951, 19.125], [8.008, 0.761, 24.5], [5.065, 5.959, 20.338], [2.428, 2.512, 22.688], [-0.027, 5.971, 20.41], [1.159, 5.913, 18.82], [6.136, 2.755, 18.757], [-0.052, 7.764, 24.445], [8.008, 4.262, 24.499], [3.9, 9.51, 24.076], [6.564, 7.762, 22.977], [5.454, 3.877, 15.616], [-0.1, 6.018, 22.487], [2.256, 0.788, 18.991], [7.676, 2.512, 22.688], [3.012, 4.076, 16.878], [8.508, 2.117, 19.594], [7.61, 4.107, 19.065], [1.315, 4.262, 22.971], [4.738, 9.552, 20.422], [8.007, 7.761, 24.501], [5.196, 0.764, 24.449], [7.677, 6.013, 22.687], [8.866, 3.906, 17.534], [4.895, 2.521, 20.413], [7.678, 9.511, 22.688], [5.196, 4.264, 24.451], [3.9, 6.011, 24.077], [8.523, 9.819, 19.325], [1.11, 4.251, 20.87], [3.901, 2.51, 24.077], [7.062, 0.803, 18.639], [6.691, 5.997, 18.951], [-0.099, 9.516, 22.488], [5.15, 6.016, 22.493], [6.357, 7.782, 20.879], [-0.052, 4.263, 24.443], [2.755, 4.263, 24.499], [3.184, 9.483, 19.082], [1.025, 2.596, 18.812], [10.263, 2.655, 20.342], [6.343, 4.221, 20.877], [6.565, 0.761, 22.977], [3.812, 4.26, 20.458], [0.46, 2.102, 15.483], [0.566, 9.602, 18.531], [2.756, 0.761, 24.499], [2.522, 7.565, 19.009], [-0.1, 2.517, 22.486], [2.429, 9.512, 22.684], [0.718, 0.717, 20.695], [9.152, 6.012, 24.073], [6.564, 4.262, 22.977], [5.149, 2.517, 22.493], [2.522, 4.281, 18.773], [3.874, 7.653, 20.605], [2.755, 7.762, 24.498], [10.202, 9.373, 20.325], [2.428, 6.012, 22.686], [7.128, 5.707, 15.872], [8.092, 8.801, 14.546], [4.291, 2.191, 16.746], [8.043, 8.155, 17.167], [3.256, 2.26, 15.029], [2.424, 7.721, 17.03], [5.822, 0.964, 17.049], [3.279, 6.509, 15.041], [4.848, 7.977, 16.362], [3.622, 0.841, 20.642], [3.17, 4.398, 14.703], [3.374, 7.85, 15.813], [4.427, 9.396, 12.602], [9.6, 9.552, 17.002], [6.62, 5.077, 13.614], [6.027, 9.443, 18.867], [6.741, 4.475, 15.031], [3.598, 2.398, 18.754], [9.245, 2.548, 16.169], [7.839, 3.404, 14.972], [8.62, 0.824, 17.08], [3.778, 6.006, 18.734], [1.82, 4.449, 13.276], [6.671, 7.673, 15.505], [1.89, 0.563, 15.071]]}, "run_times": ["melt and quench of 2 cells with the learned potential PET-MAD, 64 runs (169 atoms): 2,249 to 5,240 s each on 4 vCPUs (AMD EPYC, Intel Xeon).", "r²SCAN relaxation, 126 runs (169 atoms): 118 to 813 s each on 16 vCPUs (AMD EPYC, Intel Xeon).", "HSE06 single point, 3 runs (169 atoms): 500 to 731 s each on 16 vCPUs (AMD EPYC)."]}